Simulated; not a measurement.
{"material": "amorphous In₅₂Sn₂₈Zn₂₀ oxide", "family": "amorphous oxide semiconductors", "design": {"base": "In", "second": "Sn", "second_percent": 28, "third": "Zn", "third_percent": 20, "fourth": null, "fourth_percent": 0}, "nominal_atomic_percent": {"In": 20.47, "O": 60.63, "Sn": 11.02, "Zn": 7.87}, "method": "One cell of this glass, which learned potentials quenched from the melt and DFT then relaxed. One cell's values scatter about the glass's. Springs kept the hot anions from pairing. So fast a quench leaves more disorder than a real glass has, and the composition may really crystallise or unmix. VASP then calculated the cells in r²SCAN+rVV10 at one k-point, without spin. A cell counts as relaxed if no force is over 0.15 eV/Å. A learned potential proposes how the ions follow a strain or a field, and directions in which it slides are pinned. That can leave one cell's modulus a fifth too high. The moduli are Voigt's averages, an upper bound. Neighbours are counted within 1.32 times the cation's usual distance to its three nearest anions, and their means are over the cations. The mean bond length averages each kind of bond's median. The formation energy is from the elements' crystals and molecules, whose runs had their own cutoff and k-meshes, with no correction. The electrons' responses are plain r²SCAN's. The spectrum is of independent electrons on a finer mesh, with the empty bands raised by HSE06's shift. Tauc's line is fitted where α is 30,000 to 200,000 per cm, and no gap is given where it ends well below the cells' lowest transitions. The index is at 633 nm, from ε∞ in a finite field, with that spectrum's dispersion.", "check_against_measurements": {"summary": "Against measurements on dense films and bulk glasses of oxides and oxynitrides, this method's mean error, and its root-mean-square error in a change, were: density 1% low and 5% (45 cases); Young's modulus 18% low and 21% (29 cases); index 1% high and 3% (34 cases); dielectric constant κ 3% low and 37% (76 cases); Tauc gap 13% low and 23% (31 cases, and 1 with no value). Over amorphous materials of all sorts, they were 1% high and 2% for 50 bond lengths, and 1% high and 13% for 53 coordination numbers. No formation energy or thermal conductivity was compared.", "properties": {"density": {"bar": "met", "least_change_taken_as_resolved": "12%"}, "Young's modulus": {"bar": "missed, with an error in a change of 21% (23% among films), against a bar of 11% and 64% for predicting no change", "least_change_taken_as_resolved": "26%"}, "refractive index": {"bar": "missed, with an error in a change of 4.1% among films, against a bar of 3.5% and 19% for predicting no change", "least_change_taken_as_resolved": "7%"}, "dielectric constant κ": {"bar": "missed, with an error in a change of 37% (45% among films), against a bar of 15% and 90% for predicting no change", "least_change_taken_as_resolved": "57%"}, "mean bond length": {"bar": "missed, with an error in a change of 2.7% among films, against a bar of 2% and 22% for predicting no change", "least_change_taken_as_resolved": "4%"}, "mean coordination number": {"bar": "missed, with an error in a change of 13% (15% among films), against a bar of 10% and 69% for predicting no change", "least_change_taken_as_resolved": "17%"}}}, "atoms_in_the_cell": {"In": 22, "O": 63, "Sn": 11, "Zn": 8}, "density_g_per_cm3": 6.824, "youngs_modulus_gpa": 118.677, "mean_coordination": 5.683, "mean_bond_length_angstrom": 2.121, "formation_energy_ev_per_atom": -1.748, "bulk_modulus_gpa": 119.462, "shear_modulus_gpa": 44.468, "failures": [], "structure_from_the_learned_potential": {"cubic_cell_side_angstrom": 10.967, "positions_angstrom": {"In": [[4.599, 7.164, 10.522], [1.591, 2.225, 5.72], [7.624, 5.308, 3.925], [7.257, 4.188, 6.718], [7.573, 7.437, 1.457], [10.109, 4.817, 1.991], [6.919, 10.838, 2.138], [10.333, 10.85, 8.901], [4.409, 2.038, 7.473], [2.499, 4.005, 2.611], [2.35, 6.95, 4.902], [3.901, 1.528, 1.163], [8.85, 1.906, 4.22], [10.275, 8.004, 3.378], [4.237, 10.267, 9.427], [6.889, 2.024, 9.828], [9.971, 6.659, 6.555], [4.829, 6.403, 2.752], [7.509, 8.575, 8.674], [7.126, 0.369, 6.857], [1.51, 2.171, 9.899], [1.871, 7.025, 1.263]], "O": [[8.429, 2.268, 6.463], [0.893, 6.63, 10.43], [2.865, 5.709, 6.562], [5.937, 0.593, 8.633], [6.144, 3.966, 4.916], [8.9, 3.751, 3.307], [8.948, 7.035, 8.692], [2.236, 0.206, 5.185], [6.307, 7.007, 4.222], [2.87, 0.539, 10.437], [5.473, 9.697, 3.613], [2.469, 3.039, 0.68], [6.417, 9.069, 6.597], [7.791, 0.823, 0.491], [3.366, 0.272, 7.703], [0.103, 9.743, 4.087], [8.729, 10.152, 7.722], [0.618, 6.496, 7.782], [0.343, 7.015, 4.906], [3.661, 2.934, 5.633], [9.175, 6.076, 0.368], [3.104, 8.691, 0.252], [7.98, 9.101, 2.793], [4.602, 3.375, 2.502], [0.317, 9.205, 9.763], [9.961, 0.965, 2.503], [0.322, 9.585, 7.066], [1.046, 5.489, 2.449], [6.612, 5.505, 2.002], [5.624, 5.988, 6.906], [3.498, 5.407, 3.989], [5.493, 7.966, 1.362], [8.749, 4.347, 8.219], [7.806, 3.586, 10.954], [9.013, 8.302, 5.397], [1.455, 2.434, 3.589], [5.442, 1.001, 5.766], [8.32, 8.625, 10.762], [0.522, 1.353, 7.911], [10.624, 1.084, 5.166], [8.572, 5.431, 5.759], [0.123, 0.705, 10.766], [3.475, 8.673, 5.675], [2.133, 10.605, 2.037], [5.138, 2.783, 10.858], [3.677, 5.776, 1.016], [4.088, 0.914, 3.215], [9.007, 6.515, 2.833], [9.057, 1.693, 9.266], [0.396, 3.836, 9.163], [3.43, 5.703, 9.312], [0.48, 3.774, 6.53], [3.068, 7.878, 2.934], [6.938, 1.654, 3.247], [6.327, 5.928, 9.93], [8.105, 10.766, 5.024], [0.072, 8.281, 1.441], [2.999, 8.716, 8.301], [5.483, 8.556, 9.157], [2.942, 3.19, 8.536], [10.614, 3.325, 0.73], [5.126, 10.712, 0.903], [5.963, 3.337, 8.14]], "Sn": [[4.008, 9.426, 2.015], [9.922, 10.143, 5.722], [10.069, 2.856, 7.831], [0.84, 0.506, 3.351], [2.267, 9.877, 6.794], [10.164, 7.735, 10.598], [5.203, 2.318, 4.143], [8.191, 5.251, 9.847], [9.538, 1.746, 0.625], [1.734, 4.827, 7.955], [7.082, 8.792, 4.669]], "Zn": [[1.587, 7.688, 8.968], [4.833, 7.83, 7.029], [6.174, 3.843, 1.19], [3.651, 4.209, 10.612], [4.407, 4.887, 5.694], [5.11, 5.109, 8.522], [4.188, 10.63, 4.795], [1.446, 10.151, 0.236]]}}, "structure_relaxed_by_dft": {"cubic_cell_side_angstrom": 10.928, "positions_angstrom": {"In": [[4.597, 7.144, 10.493], [1.573, 2.227, 5.715], [7.6, 5.275, 3.888], [7.221, 4.183, 6.689], [7.56, 7.412, 1.428], [10.088, 4.796, 1.961], [6.906, 10.774, 2.128], [10.308, 10.81, 8.859], [4.369, 2.03, 7.463], [2.489, 4.0, 2.614], [2.336, 6.931, 4.878], [3.892, 1.524, 1.15], [8.793, 1.889, 4.202], [10.229, 7.987, 3.347], [4.216, 10.232, 9.434], [6.865, 2.004, 9.789], [9.939, 6.625, 6.528], [4.817, 6.381, 2.741], [7.482, 8.539, 8.624], [7.077, 0.355, 6.831], [1.467, 2.198, 9.919], [1.865, 7.006, 1.26]], "O": [[8.376, 2.262, 6.433], [0.903, 6.583, 10.389], [2.874, 5.724, 6.55], [5.896, 0.575, 8.609], [6.124, 3.94, 4.89], [8.863, 3.712, 3.25], [8.926, 7.009, 8.649], [2.213, 0.22, 5.171], [6.275, 6.964, 4.215], [2.835, 0.549, 10.417], [5.475, 9.656, 3.591], [2.468, 3.044, 0.695], [6.377, 9.037, 6.587], [7.755, 0.801, 0.481], [3.319, 0.279, 7.715], [0.095, 9.711, 4.082], [8.695, 10.123, 7.691], [0.62, 6.498, 7.759], [0.334, 6.999, 4.884], [3.637, 2.932, 5.623], [9.166, 6.049, 0.352], [3.1, 8.667, 0.232], [7.984, 9.048, 2.783], [4.59, 3.362, 2.502], [0.348, 9.164, 9.701], [9.921, 0.949, 2.497], [0.314, 9.546, 7.045], [1.041, 5.488, 2.458], [6.593, 5.489, 1.974], [5.637, 5.98, 6.887], [3.483, 5.386, 3.981], [5.485, 7.952, 1.359], [8.715, 4.342, 8.176], [7.819, 3.552, 0.01], [8.969, 8.266, 5.394], [1.451, 2.43, 3.583], [5.394, 0.982, 5.751], [8.302, 8.609, 10.703], [0.53, 1.361, 7.87], [10.564, 1.092, 5.169], [8.552, 5.397, 5.716], [0.098, 0.689, 10.731], [3.46, 8.671, 5.624], [2.117, 10.545, 2.04], [5.133, 2.777, 10.817], [3.665, 5.754, 1.018], [4.064, 0.88, 3.189], [8.983, 6.481, 2.812], [9.018, 1.689, 9.216], [0.366, 3.841, 9.126], [3.427, 5.718, 9.278], [0.467, 3.8, 6.492], [3.059, 7.856, 2.924], [6.893, 1.643, 3.216], [6.312, 5.904, 9.895], [8.055, 10.729, 4.991], [0.07, 8.273, 1.407], [3.038, 8.663, 8.241], [5.477, 8.534, 9.145], [2.927, 3.201, 8.544], [10.637, 3.278, 0.735], [5.116, 10.668, 0.868], [5.939, 3.316, 8.116]], "Sn": [[3.99, 9.412, 2.013], [9.871, 10.108, 5.708], [10.026, 2.849, 7.782], [0.84, 0.504, 3.351], [2.251, 9.848, 6.771], [10.141, 7.704, 10.518], [5.166, 2.294, 4.134], [8.165, 5.218, 9.814], [9.489, 1.743, 0.632], [1.726, 4.83, 7.934], [7.051, 8.742, 4.662]], "Zn": [[1.637, 7.65, 8.948], [4.769, 7.803, 7.054], [6.178, 3.793, 1.219], [3.648, 4.199, 10.565], [4.407, 4.882, 5.674], [5.088, 5.085, 8.485], [4.17, 10.556, 4.789], [1.408, 10.103, 0.253]]}}, "run_times": ["melt and quench on the learned potential PET-MAD-S 1.6 (with VASP's single points, to correct its pressure), 6 runs (97 to 104 atoms): 2,451 to 4,902 s each on 16 vCPUs (AMD EPYC, Intel Xeon).", "r²SCAN+rVV10 relaxation in VASP, 6 runs (97 to 104 atoms): 930 to 17,098 s each on 16 vCPUs (AMD EPYC, Intel Xeon).", "r²SCAN response to a field in VASP, 4 runs (97 to 99 atoms): 2,485 to 4,778 s each on 16 vCPUs (AMD EPYC, Intel Xeon).", "r²SCAN+rVV10 force constants in VASP, 4 runs (97 to 99 atoms): 1,659 to 6,468 s each on 16 vCPUs (AMD EPYC, Intel Xeon).", "r²SCAN+rVV10 elastic constants in VASP, 6 runs (97 to 104 atoms): 2,433 to 4,812 s each on 16 vCPUs (AMD EPYC, Intel Xeon).", "HSE06 levels in VASP, 4 runs (97 to 99 atoms): 256 to 406 s each on 16 vCPUs (AMD EPYC).", "r²SCAN optical spectrum in VASP, 4 runs (97 to 99 atoms): 1,569 to 2,420 s each on 16 vCPUs (AMD EPYC)."]}